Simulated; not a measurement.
{"formula": "ScAl3", "space_group": "Pm-3m", "property": "the elastic constants, and the bulk, shear and Young's moduli, in a hybrid", "method": {"name": "small strains in a hybrid, starting from the crystal as relaxed in PBE0", "program": "dft", "run_in": "PBE0", "as_run": ["The DFT code strained the relaxed crystal in PBE0. Its stresses are corrected for a coarse k-mesh by runs of r²SCAN. r²SCAN has next to no gap there, so that correction is rough. With unscreened exchange a metal's shear constants may be further off."], "in_general": "The crystal is strained slightly along each independent direction, in the hybrid that relaxed it and its own magnetic order. Each cell's atoms are relaxed on a coarse k-mesh, and r²SCAN's change of stress on a fine one corrects for that, except in a magnetic or correlated insulator, or where a strain nearly closes r²SCAN's gap. The moduli are Hill's means at 0 K. The DFT code relaxes the crystal and each strained cell's atoms, and gives the stresses. Our own scripts combine them and fit the constants."}, "caution": "Some of these results are doubtful; see the notes after them.", "values": {"bulk_modulus_in_GPa": 95, "shear_modulus_in_GPa": 81, "Young's_modulus_in_GPa": 188}, "structure": {"cell": {"a": 4.086}, "sites": [["Sc", "1a", 0, 0, 0], ["Al", "3c", 0, 0.5, 0.5]], "relaxed_in": "PBE0", "starting_structure": "a calculated one from the Materials Project"}, "notes_on_the_results": {"notes": ["The DFT code strained the relaxed crystal in PBE0. Its stresses are corrected for a coarse k-mesh by runs of r²SCAN. r²SCAN has next to no gap there, so that correction is rough. With unscreened exchange a metal's shear constants may be further off.", "Elastic constants in GPa (atoms relaxed under strains of about 2%): C₁₁ = 203, C₁₂ = 40.1, C₄₄ = 80.1.", "A polycrystal, by Hill's mean: bulk modulus 94.5 GPa, shear modulus 80.7 GPa, Young's modulus 188 GPa, Poisson's ratio 0.17.", "With 686 k-points on the coarse mesh in place of 500, the bulk and shear moduli are 94.9 and 79.2 GPa, and single strains' stiffnesses move by up to 4%.", "Held at the hybrid's lattice and not its own, and with its atoms relaxed, r²SCAN gives a bulk modulus of 94.1 GPa and a shear modulus of 79.7 GPa."], "on_the_method": {"caveats": ["With 686 k-points on the coarse mesh in place of 500, the bulk and shear moduli are 94.9 and 79.2 GPa, and single strains' stiffnesses move by up to 4%."]}}, "run_times": {"this_calculation": ["r²SCAN relaxation in a fixed cell for the elastic constants, 3 runs (4 atoms, 18×18×18 k-mesh, 1 step): 3 to 11 s each on 16 vCPUs, summing to 19 s.", "PBE0 relaxation in a fixed cell for the elastic constants, 2 runs (4 atoms, 500 k-points, 1 step): 19 to 30 s each on 16 vCPUs (AMD EPYC).", "r²SCAN single point for the elastic constants, 4 runs (4 atoms): from 2 s to 3 s (both of those: 686 k-points) on 4 vCPUs, summing to 11 s.", "r²SCAN single point for the elastic constants, 2 runs (4 atoms, 18×18×18 k-mesh): 4 to 7 s each on 16 vCPUs.", "PBE0 single point for the elastic constants, 2 runs (4 atoms, 686 k-points): 46 to 61 s each on 16 vCPUs (AMD EPYC).", "Together these used 50 vCPU-minutes."]}}